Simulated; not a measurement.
{"formula": "CsTlZn2Cl6", "space_group": "C2/c", "property": "Bader charges", "method": {"name": "r²SCAN+rVV10, with Bader's analysis of the density", "program": "our DFT code", "known_error": "In our tests on over 100 crystals, our DFT code's and VASP's mean charges of an element differed by 0.01 e in the median, and by about 0.3 e at most, in perchlorates, where our DFT code's match a calculation with all the electrons."}, "notes": ["A Bader charge is not an oxidation state: in a salt it's usually smaller, and in an alloy it also counts how the atoms share the space.", "Our own script averages the atoms' charges, and gives any maximum of the density on a bond between two like atoms of a non-metal or metalloid to those atoms.", "The values leave out spin–orbit coupling.", "The remaining notes are on the crystal's structure and ground state.", "Without spin–orbit coupling, the gap in r²SCAN+rVV10 of a halide of Tl or Pb is typically about 10% too narrow.", "With spin–orbit coupling a gap in r²SCAN+rVV10 is usually too narrow, so it needn't be nearer the real one than the gap without."], "structure": {"cell": {"a": 13.775, "b": 13.516, "c": 6.812, "beta": 100.24}, "sites": [["Cs", "4e", 0, 0.186, 0.25], ["Tl", "4e", 0, 0.6067, 0.25], ["Zn", "8f", 0.2185, 0.0879, 0.7599], ["Cl", "8f", 0.1185, 0.4165, 0.195], ["Cl", "8f", 0.1443, 0.0211, 0.0106], ["Cl", "8f", 0.1603, 0.2396, 0.6979]], "relaxed_in": "r²SCAN+rVV10", "starting_structure": "a calculated one from the Alexandria database"}, "values": {"mean_charges_e": {"Cs": 0.89, "Tl": 0.76, "Zn": 1.18, "Cl": -0.67}, "mean_basin_volumes_Å3": {"Cs": 39.5, "Tl": 31.8, "Zn": 12.8, "Cl": 34.5}}, "ground_state": {"method": "r²SCAN+rVV10", "program": "our DFT code", "energy_above_hull_meV_per_atom": 43, "magnetic_order": "none"}, "notes_on_the_results": {"notes": ["The basins leave out 3% of the cell, where the density is under 0.001 electrons per bohr³."]}, "run_times": {"this_property": ["Our DFT code, r²SCAN+rVV10 single point with Bader charges (20 atoms, 75 k-points): 37 s on 16 vCPUs (Intel Xeon)."]}}